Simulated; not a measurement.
{"reaction": "ZnCl(StBu) → ZnCl(SH) + Me2C=CH2", "what": "Loss of an alkene from StBu in (tert-butanethiolato)chlorozinc, in the gas", "ligands": {"StBu": "tert-butanethiolato", "SH": "sulfanyl"}, "about": "Each species is calculated as one uncharged molecule in vacuum, in its lowest form found, whatever its form in a real solid, liquid or vapour. Molecules are chosen to fill series, and some have never been made.", "series": ["Loss of an alkene from X in ZnClX, in the gas"], "method": {"program": "The DFT code, in Gaussian basis sets, with all electrons and scalar relativity (X2C).", "structures": "Shapes, conformers and spins were searched with the learned potential OrbMol-v2. The lowest few of each spin were then relaxed in PBE0-D3(BJ), which also gave the harmonic vibrations. That used x2c-TZVPPall on C and H, and the energies' basis on other atoms.", "energies": "Single points on those structures, each with a search for lower electronic states, in x2c-TZVPPall (quadruple zeta from K on) with added diffuse functions, and with no counterpoise correction. Open shells are unrestricted, and so is a singlet where that lowers it. Each species has the spin that is lowest in ωB97M-V, which is the main method. ωB97M(2) is a double hybrid.", "CCSD(T)": "On restricted Hartree–Fock orbitals, in x2c-TZVPPall, plus MP2's change on going to x2c-QZVPPall with added diffuse functions. Hf to Hg instead have cc-pwCVTZ-PP and cc-pwCVQZ-PP, with core potentials. The valence is correlated, with any shells just under it, and the rest is frozen. It isn't extrapolated to a complete basis.", "thermal_terms": "An ideal gas at 1 bar, of rigid rotors with PBE0-D3(BJ)'s unscaled harmonic vibrations. The entropy of modes under about 100 cm⁻¹ is damped by Grimme's formula. Only one conformer counts, so entropies and free energies of floppy molecules are rough. All the methods share these terms, and the spin–orbit shift.", "charges_and_bond_orders": "Intrinsic charges and spin populations come from the DFT code's own form of intrinsic atomic orbitals, and bond orders are Wiberg–Mayer indices in similar orbitals.", "spin_orbit_coupling": "Only degenerate radicals' first-order lowering is counted, from their PBE0 orbitals, or for a free atom from the DFT code's built-in PBE atom."}, "check_against_measurements": "This kind of step is unchecked, as the check had no such case. On 16 measured enthalpies of reductive elimination (of H2, CH4, SiH4 or a halogen, mostly from groups 13 and 14), ωB97M-V is off by a mean of 11 kJ/mol (3.7%), and passes the marks that were set beforehand.", "check_of_the_search": "Of 139 random reactions that were searched again, with 2.5 times the effort and other random starts, 0 of 263 species and 2 of 32 saddles came out over 4 kJ/mol lower. The largest fall in a barrier was 41 kJ/mol (13%). The reaction enthalpies moved by a mean of 0.1 kJ/mol (0.04%). That leaves out 1 whose repeat hadn't ended.", "products_less_reactants": {"enthalpy_at_298_K_kJ_per_mol": {"ωB97M-V": 67.8, "PBE0-D3(BJ)": 76.9, "r²SCAN-D4": 70.9, "ωB97M(2)": 74.4, "CCSD(T)": 75.2}, "agreement": "The 5 values agree on its sign. They span 9 kJ/mol, or 13% of ωB97M-V's.", "its_parts_kJ_per_mol": {"ωB97M-V electronic energy": 82.9, "spin–orbit shift": 0.0, "PBE0-D3(BJ) zero-point energy": -17.7, "heating to 298 K": 2.6}, "PBE0-D3(BJ)_entropy_at_298_K_J_per_mol_K": 177, "ωB97M-V_Gibbs_energy_at_1_bar_kJ_per_mol": {"298 K": 15, "500 K": -22, "700 K": -59}, "D3(BJ)_dispersion's_part_of_PBE0's_value_kJ_per_mol": 16.7}, "barrier": {"path": "One step, in the reactant's spin, in which a hydrogen moves from the alkyl group's second carbon to the ligand's donor atom, whose bond to that group breaks. No other mechanism was searched, and one may be faster.", "search": "It's the lowest found in 24 tries with the learned potential OrbMol-v2, refined in PBE0-D3(BJ). Only the potential's own saddle, which lies close by, was followed downhill to both sides.", "check_against_measurements": "This kind of step is unchecked, as the check had no such case. A check on 9 measured activation energies (of β-hydride elimination from alkyls of B, Al and Ga, and of the decay of SiH4, Si2H6 and GeH4) missed its marks, as only 5 gave a saddle in PBE0. With ωB97M-V added for such saddles, 9 of the same cases give one, and ωB97M-V is off by a mean of 10 kJ/mol (6.3%), and most on Si2H6, whose saddle lies under its products. Its changes between like molecules are 83% off, and too few are clear for a verdict.", "from_the_separate_reactants_to_the_saddle_without_tunnelling": {"enthalpy_at_298_K_kJ_per_mol": {"ωB97M-V": 222.3, "PBE0-D3(BJ)": 206.8, "r²SCAN-D4": 187.0, "ωB97M(2)": 229.5, "CCSD(T)": 233.6}, "agreement": "The 5 values agree on its sign. They span 47 kJ/mol, or 21% of ωB97M-V's.", "its_parts_kJ_per_mol": {"ωB97M-V electronic energy": 238.2, "spin–orbit shift": 0.0, "PBE0-D3(BJ) zero-point energy": -17.6, "heating to 298 K": 1.7}, "PBE0-D3(BJ)_entropy_at_298_K_J_per_mol_K": 26, "ωB97M-V_Gibbs_energy_at_1_bar_kJ_per_mol": {"298 K": 215, "500 K": 210, "700 K": 206}, "D3(BJ)_dispersion's_part_of_PBE0's_value_kJ_per_mol": 3.6}, "saddle_in_PBE0-D3(BJ)": {"imaginary_wavenumber_cm⁻¹": 946, "breaking": [{"bond": "C–H", "length_Å": 1.195, "order": 0.61}, {"bond": "S–C", "length_Å": 2.902, "order": 0.27}], "forming": [{"bond": "S–H", "length_Å": 1.987, "order": 0.24}], "moving_hydrogen's_intrinsic_charge_e": 0.25, "centre's_intrinsic_charge_e": 1.24, "atoms_Å": "Zn 0.000 0.000 0.000; Cl 0.504 -0.083 -2.039; C 0.441 2.444 4.331; C 1.448 1.945 3.379; C 2.123 0.725 3.632; C 1.849 2.795 2.245; S -0.414 0.164 2.041; H -0.035 1.629 4.874; H 0.980 3.059 5.069; H -0.310 3.068 3.853; H 3.078 0.587 3.133; H 1.325 0.098 3.001; H 2.068 0.343 4.648; H 1.017 3.366 1.841; H 2.591 3.509 2.635; H 2.335 2.220 1.458"}}, "rates": {"method": "Transition-state theory for this one path, with no tunnelling or recrossing. It's capped where the step or its reverse would outrun the collisions of hard spheres 5 Å across. It's the forward rate alone, in the high-pressure limit, so a small molecule at a reactor's pressure can be far slower, and a surface far faster. The rates aren't checked against measurements, and an error of 10 kJ/mol changes one 8-fold at 300 °C. The methods share their entropies, whose error can be tenfold too, and isn't in the spread.", "200 °C": {"log10_of_the_rate_per_s": {"ωB97M-V": -10.3, "PBE0-D3(BJ)": -8.6, "r²SCAN-D4": -6.4, "ωB97M(2)": -11.1, "CCSD(T)": -11.5}, "spread_across_methods_in_powers_of_ten": 5.1, "in_ωB97M-V": {"set_by": "the saddle", "ΔH_kJ_per_mol": 222, "log10_of_the_prefactor_of_exp(−ΔH/RT)_per_s": 14.3}}, "300 °C": {"log10_of_the_rate_per_s": {"ωB97M-V": -5.9, "PBE0-D3(BJ)": -4.5, "r²SCAN-D4": -2.7, "ωB97M(2)": -6.6, "CCSD(T)": -7.0}, "spread_across_methods_in_powers_of_ten": 4.2, "in_ωB97M-V": {"set_by": "the saddle", "ΔH_kJ_per_mol": 222, "log10_of_the_prefactor_of_exp(−ΔH/RT)_per_s": 14.3}}, "400 °C": {"log10_of_the_rate_per_s": {"ωB97M-V": -2.9, "PBE0-D3(BJ)": -1.7, "r²SCAN-D4": -0.1, "ωB97M(2)": -3.4, "CCSD(T)": -3.8}, "spread_across_methods_in_powers_of_ten": 3.6, "in_ωB97M-V": {"set_by": "the saddle", "ΔH_kJ_per_mol": 222, "log10_of_the_prefactor_of_exp(−ΔH/RT)_per_s": 14.4}}}, "species": [{"species": "ZnCl(StBu)", "name": "(tert-butanethiolato)chlorozinc", "formula": "C4H9ClSZn", "spin": "singlet", "starts_relaxed": {"by the learned potential": 32, "by DFT, until clearly higher": 1}, "in_PBE0-D3(BJ)": {"bonds_to_the_centre": [{"ligand": "Cl", "count": 1, "distances_Å": {"Zn–Cl": 2.084}, "bond_order": 0.45, "relaxed_force_constant_N_per_m": 251, "ligand's_intrinsic_charge_e": -0.7}, {"ligand": "StBu", "count": 1, "distances_Å": {"Zn–S": 2.132}, "bond_order": 0.64, "relaxed_force_constant_N_per_m": 226, "ligand's_intrinsic_charge_e": -0.55}], "angles_degrees": {"Cl–Zn–S": [180]}, "centre's_charge_e": {"intrinsic": 1.24, "Bader": 0.96}, "dipole_moment_D": 2.66, "highest_filled_level_eV": -7.01, "orbital_gap_eV": 5.96, "zero_point_energy_kJ_per_mol": 327.4, "entropy_at_298_K_J_per_mol_K": 416, "strongest_harmonic_infrared_bands_[cm⁻¹,km/mol]": [[505, 61], [1184, 57], [3031, 36], [3099, 67], [3138, 36]], "atoms_Å": "Zn 0.000 0.000 0.000; Cl -1.062 1.044 -1.458; C 0.955 1.307 2.954; C 1.962 0.339 2.353; C 2.770 -0.328 3.459; C 2.890 1.059 1.388; S 1.089 -1.059 1.496; H 0.256 0.790 3.611; H 1.475 2.075 3.534; H 0.377 1.818 2.178; H 3.320 0.433 4.018; H 3.490 -1.037 3.047; H 2.121 -0.862 4.154; H 2.332 1.565 0.596; H 3.465 1.821 1.922; H 3.587 0.363 0.921"}}, {"species": "ZnCl(SH)", "name": "chloro(sulfanyl)zinc", "formula": "HClSZn", "spin": "singlet", "starts_relaxed": {"by the learned potential": 24, "by DFT, until clearly higher": 3}, "in_PBE0-D3(BJ)": {"bonds_to_the_centre": [{"ligand": "Cl", "count": 1, "distances_Å": {"Zn–Cl": 2.078}, "bond_order": 0.47, "relaxed_force_constant_N_per_m": 260, "ligand's_intrinsic_charge_e": -0.69}, {"ligand": "SH", "count": 1, "distances_Å": {"Zn–S": 2.135}, "bond_order": 0.63, "relaxed_force_constant_N_per_m": 228, "ligand's_intrinsic_charge_e": -0.57}], "angles_degrees": {"Cl–Zn–S": [179]}, "centre's_charge_e": {"intrinsic": 1.26, "Bader": 0.98}, "dipole_moment_D": 1.18, "highest_filled_level_eV": -7.77, "orbital_gap_eV": 6.39, "zero_point_energy_kJ_per_mol": 26.4, "entropy_at_298_K_J_per_mol_K": 304, "strongest_harmonic_infrared_bands_[cm⁻¹,km/mol]": [[105, 18], [349, 1], [495, 65], [668, 2], [2697, 3]], "atoms_Å": "Zn 0.000 0.000 0.000; Cl 0.934 -1.739 -0.650; S -0.976 1.790 0.634; H -0.421 1.736 1.858"}}, {"species": "Me2C=CH2", "name": "isobutene", "formula": "C4H8", "smiles": "C=C(C)C", "spin": "singlet"}], "run_times": ["search over shapes, conformers and spins, with the learned potential OrbMol-v2, 3 runs (4 to 16 atoms): 18 to 53 s each on 4 vCPUs (AMD EPYC, Intel Xeon).", "PBE0-D3(BJ) relaxations and vibrations, in the DFT code (16 atoms): 172 s on 8 vCPUs (AMD EPYC).", "single points in four functionals, with PBE0's charges and bond orders, in the DFT code, 2 runs (16 atoms): 102 to 257 s each on 8 vCPUs (AMD EPYC).", "PBE0-D3(BJ) relaxations and vibrations, in the DFT code, 2 runs (4 to 12 atoms): 16 to 96 s each on 4 vCPUs (AMD EPYC).", "single points in four functionals, with PBE0's charges and bond orders, in the DFT code, 2 runs (4 to 12 atoms): 38 to 53 s each on 4 vCPUs (AMD EPYC).", "CCSD(T) in a triple-zeta basis, and MP2 in a quadruple-zeta one, in the DFT code, 2 runs (16 atoms): 414 to 445 s each on 16 vCPUs (AMD EPYC).", "CCSD(T) in a triple-zeta basis, and MP2 in a quadruple-zeta one, in the DFT code, 2 runs (4 to 12 atoms): 12 to 16 s each on 8 vCPUs (AMD EPYC).", "search for the saddle point, with the learned potential OrbMol-v2 (16 atoms): 225 s on 4 vCPUs (AMD EPYC).", "PBE0-D3(BJ) saddle search and vibrations, in the DFT code (16 atoms): 200 s on 8 vCPUs (AMD EPYC)."]}